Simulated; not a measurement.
{"formula": "CaMoO4", "space_group": "I4_1/amd", "property": "Seebeck coefficient against doping and temperature", "of": {"carriers": "holes"}, "method": {"name": "Boltzmann equation at a constant relaxation time, on r²SCAN's bands with spin–orbit coupling", "program": "The DFT code and BoltzTraP2 26.3.1", "known_error": "In our only tests with gaps over 1 eV in r²SCAN, on three oxides and TiCoSb, whose gaps reach 2.2 eV, it fell short of all 14 measured coefficients, typically by a third."}, "notes": ["BoltzTraP2 interpolated the bands from 75 k-points that symmetry leaves distinct, and misses further points near the edges by about 2 meV.", "Each mass is that of one parabolic band with as many holes and the same conductivity or Seebeck coefficient.", "The values without an axis are for grains of all orientations side by side.", "While one sign of carrier conducts, the coefficient depends on how the relaxation time changes with energy, and not on its length. The second set of values has scattering in proportion to the density of states, which in doped crystals missed measurements by more, nearly always falling short, and sometimes had the wrong sign.", "Doping only moves the Fermi level in the static crystal's bands, which is crude at 10²¹ per cm³. Phonon drag and polarons are left out, and whether the crystal can be so doped or so heated isn't calculated.", "The remaining notes are on the crystal's structure and ground state.", "In a wide-gap oxide of Ti, V, Nb, Ta, Mo or W, the gap in r²SCAN is typically 0 to 15% below the measured edge of absorption, by our tests."], "caution": "Some of these results are doubtful; see the notes after them.", "values": {"net_doping_per_cm3": [1e+18, 1e+19, 1e+20, 1e+21], "seebeck_coefficient_microvolt_per_K": {"300 K": [788, 590, 392, 201], "600 K": [872, 673, 475, 279], "900 K": [908, 710, 512, 314]}, "seebeck_coefficient_with_scattering_by_density_of_states_microvolt_per_K": {"300 K": [734, 536, 338, 146], "600 K": [820, 622, 424, 231], "900 K": [874, 675, 477, 282]}, "seebeck_coefficient_by_axis_microvolt_per_K": {"a": {"300 K": [786, 587, 390, 199], "600 K": [870, 672, 474, 278], "900 K": [908, 710, 511, 314]}, "c": {"300 K": [794, 596, 398, 205], "600 K": [874, 676, 478, 281], "900 K": [909, 711, 512, 314]}}, "conductivity_over_relaxation_time_1e18_per_ohm_m_s": {"300 K": [0.0048, 0.048, 0.48, 4.9], "600 K": [0.0045, 0.045, 0.45, 4.4], "900 K": [0.0039, 0.039, 0.39, 3.9]}, "conductivity_over_relaxation_time_by_axis_1e18_per_ohm_m_s": {"a": {"300 K": [0.0051, 0.051, 0.51, 5.2], "600 K": [0.0047, 0.047, 0.47, 4.6], "900 K": [0.0041, 0.041, 0.41, 4.1]}, "c": {"300 K": [0.0042, 0.042, 0.42, 4.4], "600 K": [0.0041, 0.041, 0.41, 4.0], "900 K": [0.0036, 0.036, 0.36, 3.6]}}, "fermi_level_below_the_valence_band_top_eV": {"300 K": [-0.17, -0.11, -0.05, 0.02], "600 K": [-0.4, -0.28, -0.16, -0.03], "900 K": [-0.65, -0.47, -0.29, -0.11]}, "conductivity_mass_in_electron_masses": {"300 K": [5.9, 5.9, 5.8, 5.7], "600 K": [6.3, 6.3, 6.3, 6.4], "900 K": [7.1, 7.1, 7.1, 7.2]}, "seebeck_mass_in_electron_masses": {"300 K": [9.8, 9.8, 9.8, 9.7], "600 K": [9.4, 9.4, 9.3, 9.3], "900 K": [8.3, 8.3, 8.3, 8.2]}, "highest_power_factor_over_relaxation_time_1e10_W_per_m_K2_s": {"300 K": 20, "600 K": 34, "900 K": 38}, "doping_at_that_power_factor_per_cm3": {"300 K": 1e+21, "600 K": 1e+21, "900 K": 1e+21}, "seebeck_coefficient_at_that_power_factor_microvolt_per_K": {"300 K": 201, "600 K": 279, "900 K": 314}, "gap_of_these_bands_eV": 4.2}, "structure": {"origin_choice": 2, "cell": {"a": 7.358, "c": 6.599}, "sites": [["Ca", "4a", 0, 0.75, 0.125], ["Mo", "4b", 0, 0.25, 0.375], ["O", "16h", 0, 0.0615, 0.2095]], "relaxed_in": "r²SCAN", "starting_structure": "a guess, made by putting other elements into another crystal's structure, and relaxing or resizing it with learned potentials"}, "ground_state": {"method": "r²SCAN", "program": "dft", "energy_above_hull_meV_per_atom": 43, "magnetic_order": "none"}, "notes_on_the_results": {"notes": ["The holes are so heavy that they may hop rather than move in bands, which the calculation assumes.", "The bands have a gap of 4.20 eV, against a gap of 4.21 eV without spin–orbit coupling.", "Within 0.3 eV of their top, the valence bands have maxima at Γ (one valley), at Γ (one valley, 0.04 eV lower), at Γ (one valley, 0.09 eV lower), at Γ (one valley, shared by 2 bands, 0.15 eV lower) and further off at other points. Valleys with a barrier of under 15 meV between them count as one.", "The highest power factor is sought among the dopings of 10¹⁷ to 10²¹ per cm³ that give the coefficient the carriers' own sign, and leave the Fermi level within 0.5 eV of the gap. At 300, 600 and 900 K it is still rising at one of those limits.", "The remaining notes are on the crystal's structure and ground state.", "The crystal lies 43 meV per atom above another structure of this formula, a measured one (COD 1570754) in space group I4_1/a."]}, "run_times": {"this_property": ["r²SCAN+SOC single point with band energies, 2 runs (12 atoms, 45 k-points): 18 s (bands at 69 k-points) and 23 s (bands at 30 k-points) on 16 vCPUs (Intel Xeon).", "BoltzTraP2, band interpolation and Boltzmann transport (12 atoms, 15 bands, 75 irreducible k-points): 8 s on 4 vCPUs (AMD EPYC).", "BoltzTraP2, band interpolation and search for valleys (12 atoms, 15 bands, 75 irreducible k-points): 2 s on 4 vCPUs (AMD EPYC).", "Together these used 12 vCPU-minutes."]}}